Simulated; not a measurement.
{"material": "HfO2 with La on 12.5% of the cation sites and compensating vacancies on 3.12% of the O sites, as a (001) film at 0% biaxial strain", "wanted": "its permittivity, stiffness and piezoelectric constants", "series": ["HfO2 with 2n La on cation sites and n anion vacancies, in a cell of 32 formula units, as a (001) film at 0% strain: the number n changes", "Fluorite oxides with 4 La on cation sites and 2 anion vacancies, in a cell of 32 formula units, as a (001) film at 0% strain: the host changes", "HfO2 with 4 X on cation sites and 2 anion vacancies, in a cell of 32 formula units, as a (001) film at 0% strain: the element X changes", "HfO2 with 4 La on cation sites and 2 anion vacancies, in a cell of 32 formula units, as a (001) film: the strain changes"], "method": "Plane-wave PAW DFT in our DFT code, at 0 K, in a neutral periodic cell of 32 formula units, Hf28La4O62, with a smooth cutoff centred at 570 eV (510 in HSE06). Structures were searched with the learned potential PET-MAD, and relaxed on the forces of r²SCAN+rVV10. The cations are in one fixed quasi-random arrangement. Vacancies and guest anions are on the lowest sites that a search of each stress-free phase found. The search for the tetragonal phase leans against forms in which Hf and Zr lose their eighth bond, so such a form can lie lower. The film is a bulk cell with no surfaces, whose plane is held at this strain from the same composition's stress-free polar phase (positive is tensile). It can stretch and shear out of that plane. The other phases are clamped to that plane, each in the lowest of the orientations that fit it best. One that wasn't found may last in an orientation that fits less well. Values in r²SCAN, PBEsol and LDA are each relaxed again in that functional, on its own lattice. Gaps are between the last filled and the first empty level on four k-points that include Γ, after a search for lower electronic states, and HSE06's are on the r²SCAN+rVV10 structures. Optical permittivities and Born charges are by perturbation theory, on k-points that our DFT code refines. The ions' harmonic response, the stiffness and the Berry phases are by finite differences on the k-point (¼, ¼, ¼).", "definitions": "Permittivities are relative and at fixed strain, stiffnesses are at fixed field, and piezoelectric constants are the proper ones. All are those of one domain, with no part from moving walls, hopping defects or a change of phase. Axes 1, 2 and 3 are x, y and z, which lie along or near each cell's a, b and c. In the polar phase a is the long axis, and c points along the polarisation as counted from the fluorite structure. The tetragonal phase has a cell like the fluorite's, and its fourfold axis is that of its largest shift, which is usually a. d33f is along the normal of the film, with the plane across it clamped. A mean is a third of the trace. Stiffnesses are the slopes of the stress in the strained state, and C13 is that of σ3. The effective polar frequency is that at which one vibration with all the Born charges' strength would give the ions' part of the permittivity. The shifts are means along axis 3, for a field or a strain along it, and linearity is tested only there. Coordinations are Hoppe's effective ones.", "known_errors": ["Mean errors of r²SCAN+rVV10 against measurements at room temperature, with marks that were set beforehand: monoclinic and polar fluorites' static permittivity, 17% on 4 values (mark 25%); bulk yttria-stabilised zirconia's static permittivity, 21% on 4 values (mark 20%) and 44% on 1 change with doping, which misses; doped tetragonal and cubic films' static permittivity, 41% on 6 values (mark 25%), which misses; yttria-stabilised zirconia's optical permittivity, 9% on 1 value (mark 10%).", "For HfO2 and its alloys alone, the sizes were off by these amounts: static permittivity −31 to +145% (8 values).", "For ZrO2 and its alloys alone, the sizes were off by these amounts: static permittivity −11 to +27% (6 values); optical permittivity +9% (1 value).", "Laboratories differ by up to about half on these permittivities. Stiffnesses, piezoelectric constants, strained films and uncompensated vacancies weren't checked against measurements.", "Against denser k-meshes, in one or two doped cells, the semilocal permittivities, stiffnesses and e33 moved by 0.2% at most, and the shears' e by under 2%, but the one k-point splits tetragonal HfO2's two equal principal values by up to 6%.", "In 16 polar cells VASP, along our DFT code's patterns of shifts, differed on average by 2.9% in the ions' part of ε33, 3.7% in e33 and 0.6% in C33.", "In 3 doped hafnias, the standard deviation between two or three quasi-random arrangements was 0 to 2% in the monoclinic phase's mean static permittivity, 1 to 5% in the polar one's, 18 to 39% in the tetragonal one's and 7 to 43% in e33.", "In 5 doped zirconias, the standard deviation between two or three quasi-random arrangements was 0 to 1% in the monoclinic phase's mean static permittivity, 1 to 10% in the polar one's, 2 to 7% in the tetragonal one's and 3 to 32% in e33."], "phases": {"polar orthorhombic (Pca2₁)": {"mean_static_permittivity": {"r²SCAN+rVV10": 24.1, "r²SCAN": 24.8, "PBEsol": 25.5, "LDA": 24.6}, "static_permittivity_normal_to_the_film": {"r²SCAN+rVV10": 26.5, "r²SCAN": 27.3, "PBEsol": 28.1, "LDA": 27.4}, "static_permittivity_11_22_33": {"r²SCAN+rVV10": [22.0, 23.8, 26.5], "r²SCAN": [22.5, 24.6, 27.3], "PBEsol": [22.8, 25.6, 28.1], "LDA": [21.8, 24.6, 27.4]}, "mean_optical_permittivity": {"r²SCAN+rVV10": 4.66, "r²SCAN": 4.64, "PBEsol": 5.06, "LDA": 5.09}, "e33_C_per_m2": {"r²SCAN+rVV10": -0.64, "r²SCAN": -0.64, "PBEsol": -0.64, "LDA": -0.68}, "e31_C_per_m2": {"r²SCAN+rVV10": -1.01, "r²SCAN": -1.36, "PBEsol": -0.91, "LDA": -0.39}, "e32_C_per_m2": {"r²SCAN+rVV10": -1.34, "r²SCAN": -1.33, "PBEsol": -1.3, "LDA": -1.33}, "e15_C_per_m2": {"r²SCAN+rVV10": -0.03, "r²SCAN": -0.16, "PBEsol": 0.02, "LDA": 0.17}, "e24_C_per_m2": {"r²SCAN+rVV10": 0.47, "r²SCAN": 0.47, "PBEsol": 0.54, "LDA": 0.6}, "d33f_pm_per_V": {"r²SCAN+rVV10": -1.77, "r²SCAN": -1.84, "PBEsol": -1.85, "LDA": -1.88}, "C11_C22_C33_GPa": {"r²SCAN+rVV10": [319, 359, 379], "r²SCAN": [294, 357, 373], "PBEsol": [304, 348, 366], "LDA": [338, 367, 387]}, "C23_C13_C12_GPa": {"r²SCAN+rVV10": [134, 118, 131], "r²SCAN": [130, 105, 121], "PBEsol": [129, 113, 127], "LDA": [140, 131, 144]}, "C44_C55_C66_GPa": {"r²SCAN+rVV10": [78, 66, 86], "r²SCAN": [76, 58, 82], "PBEsol": [73, 61, 80], "LDA": [77, 67, 86]}, "gap_eV": {"r²SCAN+rVV10": 4.33, "r²SCAN": 4.36, "PBEsol": 3.83, "LDA": 3.78, "HSE06": 5.46}, "lattice_constants_A": {"r²SCAN+rVV10": [5.269, 5.094, 5.143], "r²SCAN": [5.289, 5.107, 5.157], "PBEsol": [5.261, 5.091, 5.14], "LDA": [5.211, 5.049, 5.098]}, "what_explains_them_in_r²SCAN+rVV10": {"angles_deg": [89.1, 90.0, 90.0], "volume_per_cation_site_A3": 34.5, "density_g_per_cm3": 9.844, "by_element": {"La": {"coordination": 7.1, "bond_A": 2.423, "bader_charge_e": 2.15, "mean_born_charge_e": 4.25, "shift_against_O_pm_per_MV_per_cm": 1.15, "shift_against_O_pm_per_percent_of_strain": -1.18}, "Hf": {"coordination": 6.4, "bond_A": 2.124, "bader_charge_e": 2.72, "mean_born_charge_e": 5.16, "shift_against_O_pm_per_MV_per_cm": 0.93, "shift_against_O_pm_per_percent_of_strain": -0.5}, "O": {"coordination": 3.2, "bond_A": 2.137, "bader_charge_e": -1.37, "mean_born_charge_e": -2.6}}, "mean_stress_in_the_plane_GPa": -0.2, "anions'_mean_polar_shift_A": 0.221, "vacancies'_and_guest_anions'_sites": [{"what": "anion vacancy", "bonded_sites": ["Hf", "Hf", "La"], "nearest_dopant_A": 2.1, "nearest_vacancy_A": 6.0}, {"what": "anion vacancy", "bonded_sites": ["Hf", "Hf", "Hf", "Hf"], "nearest_dopant_A": 4.1, "nearest_vacancy_A": 6.0}], "effective_polar_frequency_per_cm": 275, "ions'_part_of_the_permittivity_33": {"linear": 21.8, "between fields of ±1 MV/cm": 21.9}, "with_the_ions_clamped": {"e33_C_per_m2": 0.46, "C33_GPa": 429}, "ions'_part_of_e33_C_per_m2": {"linear": -1.11, "between strains of ±0.5%": -1.1}}}, "tetragonal (P4₂/nmc)": {"not_found": "It distorted past our own limits for counting it as that phase. It ended 0.43 Å rms from the pure tetragonal phase, with 8 atoms over 0.7 Å from its sites, and 33% of the way to the antipolar phase."}, "monoclinic (P2₁/c)": {"orientation": "It has its long axis (when stress-free) along the film's normal and its twofold axis in the film's plane.", "mean_static_permittivity": {"r²SCAN+rVV10": 18.4, "r²SCAN": 18.9, "PBEsol": 19.2, "LDA": 18.3}, "static_permittivity_normal_to_the_film": {"r²SCAN+rVV10": 16.2, "r²SCAN": 16.7, "PBEsol": 16.9, "LDA": 16.0}, "static_permittivity's_principal_values": {"r²SCAN+rVV10": [16.0, 19.2, 20.0], "r²SCAN": [16.4, 19.8, 20.6], "PBEsol": [16.7, 20.0, 20.9], "LDA": [15.9, 19.0, 19.9]}, "mean_optical_permittivity": {"r²SCAN+rVV10": 4.54, "r²SCAN": 4.5, "PBEsol": 4.91, "LDA": 4.94}, "gap_eV": {"r²SCAN+rVV10": 4.2, "r²SCAN": 4.24, "PBEsol": 3.71, "LDA": 3.67, "HSE06": 5.31}, "lattice_constants_A": {"r²SCAN+rVV10": [5.269, 5.094, 5.328], "r²SCAN": [5.289, 5.107, 5.354], "PBEsol": [5.261, 5.091, 5.336], "LDA": [5.211, 5.049, 5.284]}, "what_explains_them_in_r²SCAN+rVV10": {"angles_deg": [97.8, 90.2, 90.0], "volume_per_cation_site_A3": 35.41, "density_g_per_cm3": 9.591, "by_element": {"La": {"coordination": 6.6, "bond_A": 2.39, "bader_charge_e": 2.14, "mean_born_charge_e": 4.27, "shift_against_O_pm_per_MV_per_cm": 0.68}, "Hf": {"coordination": 6.5, "bond_A": 2.121, "bader_charge_e": 2.71, "mean_born_charge_e": 5.09, "shift_against_O_pm_per_MV_per_cm": 0.47}, "O": {"coordination": 3.2, "bond_A": 2.133, "bader_charge_e": -1.36, "mean_born_charge_e": -2.57}}, "mean_stress_in_the_plane_GPa": -1.3, "vacancies'_and_guest_anions'_sites": [{"what": "anion vacancy", "bonded_sites": ["Hf", "Hf", "La"], "nearest_dopant_A": 2.1, "nearest_vacancy_A": 5.5}, {"what": "anion vacancy", "bonded_sites": ["Hf", "Hf", "Hf"], "nearest_dopant_A": 3.5, "nearest_vacancy_A": 5.5}], "effective_polar_frequency_per_cm": 322, "ions'_part_of_the_permittivity_33": {"linear": 11.9, "between fields of ±1 MV/cm": 11.9}}}}, "r²SCAN+rVV10_structure_of_the_polar_phase": {"cell_A": [[10.537, 0.0, 0.0], [0.0, 10.188, 0.0], [0.002, 0.153, 10.286]], "fractional_positions": {"La": "0.9905 0.9998 0.9904; 0.7566 0.5056 0.7544; 0.5019 0.5150 0.4949; 0.4966 0.2310 0.2531", "Hf": "0.9931 0.9891 0.5056; 0.0255 0.7500 0.7474; 0.0206 0.7519 0.2532; 0.9835 0.4872 0.9995; 0.9848 0.4907 0.4961; 0.0149 0.2608 0.7464; 0.0140 0.2575 0.2565; 0.7686 0.9881 0.7413; 0.7766 0.9906 0.2598; 0.7394 0.7657 0.0185; 0.7410 0.7632 0.5039; 0.7617 0.4819 0.2531; 0.7312 0.2551 0.0017; 0.7376 0.2538 0.5005; 0.4866 0.9861 0.9898; 0.4939 0.9943 0.5067; 0.4890 0.7608 0.7445; 0.5220 0.7742 0.2455; 0.4879 0.4877 0.0130; 0.5159 0.2558 0.7500; 0.2611 0.9968 0.7438; 0.2437 0.0086 0.2284; 0.2388 0.7508 0.0013; 0.2379 0.7487 0.4994; 0.2692 0.4840 0.7559; 0.2420 0.4882 0.2397; 0.2352 0.2602 0.0014; 0.2381 0.2665 0.5058", "O": "0.8500 0.8409 0.8687; 0.8889 0.8475 0.6263; 0.8797 0.8506 0.3809; 0.8766 0.8395 0.1359; 0.9499 0.5887 0.8251; 0.8309 0.5941 0.5472; 0.9265 0.5856 0.3087; 0.8108 0.5835 0.0441; 0.8784 0.3332 0.8837; 0.8917 0.3532 0.6195; 0.8681 0.3494 0.3754; 0.8841 0.3578 0.1311; 0.9323 0.0853 0.7857; 0.8199 0.0787 0.5613; 0.9472 0.0841 0.3277; 0.8181 0.1032 0.0961; 0.6058 0.8505 0.8809; 0.6299 0.8984 0.6280; 0.6268 0.8858 0.3812; 0.6369 0.9042 0.1294; 0.6148 0.6584 0.6361; 0.6632 0.6444 0.3397; 0.5774 0.6543 0.0911; 0.6069 0.3791 0.8841; 0.6389 0.3703 0.6296; 0.6333 0.3820 0.3723; 0.6340 0.3909 0.1236; 0.6830 0.1430 0.8231; 0.5654 0.1586 0.5680; 0.6844 0.1370 0.3392; 0.5718 0.1487 0.0529; 0.3563 0.8599 0.8685; 0.3824 0.8656 0.6101; 0.3856 0.8565 0.1183; 0.4535 0.5955 0.8474; 0.3354 0.6215 0.6218; 0.4018 0.7157 0.3832; 0.3305 0.6003 0.0973; 0.3680 0.3544 0.8775; 0.3800 0.3531 0.6319; 0.3499 0.3930 0.3740; 0.3672 0.3630 0.1200; 0.4331 0.0833 0.8142; 0.3229 0.0996 0.5748; 0.4135 0.0075 0.3277; 0.3350 0.0976 0.0713; 0.1222 0.8741 0.8638; 0.1383 0.8902 0.6204; 0.1334 0.8917 0.3732; 0.1395 0.8726 0.1264; 0.1911 0.6422 0.8399; 0.0803 0.6513 0.5769; 0.1719 0.6438 0.3381; 0.0751 0.6426 0.0851; 0.1193 0.3854 0.8779; 0.1376 0.3978 0.6280; 0.1070 0.3878 0.3748; 0.1248 0.3867 0.1231; 0.1737 0.1455 0.8400; 0.0768 0.1582 0.5730; 0.2057 0.1706 0.3311; 0.1044 0.1441 0.1135"}}, "run_times": ["one phase's search with PET-MAD, and its r²SCAN+rVV10 relaxations in our DFT code, 3 runs (94 atoms): 1,418 to 2,703 s each on 4 vCPUs (AMD EPYC).", "one phase's search with PET-MAD, and its r²SCAN+rVV10 relaxations in our DFT code, 3 runs (94 atoms): 2,529 to 3,217 s each on 8 vCPUs (AMD EPYC).", "one phase's r²SCAN+rVV10 relaxations in our DFT code as a clamped film, with starts and steps from PET-MAD, 3 runs (94 atoms): 428 to 858 s each on 8 vCPUs (AMD EPYC, Intel Xeon).", "r²SCAN+rVV10 relaxations and responses to fields and strains, for 2 phases, in our DFT code (94 atoms): 4,082 s on 16 vCPUs (Intel Xeon).", "the phases relaxed again in r²SCAN, in our DFT code, with steps from PET-MAD (94 atoms): 172 s on 8 vCPUs (Intel Xeon).", "r²SCAN relaxations and responses to fields and strains, for 2 phases, in our DFT code (94 atoms): 6,265 s on 16 vCPUs (Intel Xeon).", "the phases relaxed again in PBEsol, in our DFT code, with steps from PET-MAD (94 atoms): 375 s on 8 vCPUs (Intel Xeon).", "PBEsol relaxations and responses to fields and strains, for 2 phases, in our DFT code (94 atoms): 1,203 s on 16 vCPUs (AMD EPYC).", "the phases relaxed again in LDA, in our DFT code, with steps from PET-MAD (94 atoms): 425 s on 8 vCPUs (Intel Xeon).", "LDA relaxations and responses to fields and strains, for 2 phases, in our DFT code (94 atoms): 1,196 s on 16 vCPUs (Intel Xeon 6975P-C).", "HSE06 single points in our DFT code, with a search for lower electronic states (94 atoms): 24 s on one H100."]}